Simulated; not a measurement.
{"formula": "Ba2TeSe2", "space_group": "I4/mmm", "property": "point defect", "of": {"defect": "F on Se's site"}, "method": {"name": "r²SCAN+rVV10 supercell at one k-point, searched from several starting structures in PBEsol, corrected for its size, and set against HSE06's band edges", "program": "VASP 6.6.1, with our DFT code for the band edges and the permittivity, and pydefect 0.10.1 for the correction", "known_error": "Twenty donors' levels were 0.15 eV from measured ones on average, but the seven deeper than 0.1 eV were 0.4 off and the worst 1.4, and localised holes were up to 0.8 eV too deep; formation energies were 0.5 eV off for Schottky and Frenkel pairs, nearly all in halides, and a like calculation of neutral oxygen vacancies was 0.8 eV off."}, "notes": ["Charges from +1 to −1 were calculated, in a supercell of 50 atoms whose images lie 11.0 Å apart. There, at one mean-value k-point, away from Γ, VASP relaxed 13 defect structures with PBEsol, and then, with r²SCAN+rVV10, the best at each charge that the defect held. A relaxation stops, often at its first step in the second functional, once it is predicted to gain under 4 meV more in the first or 8 meV in the second, and that gain is counted. One that runs out of steps may have up to 50 meV left. The size correction (after Kumagai and Oba) uses a static permittivity of 12 to 27 by axis.", "F₂ is taken as no richer than at 1000 K and 1 bar, and all else is at 0 K.", "The remaining notes are on the crystal's structure and ground state.", "The gap in r²SCAN+rVV10 is typically 20 to 30% too narrow, by our tests."], "caution": "Some of these results are doubtful; see the notes after them.", "values": {"host_band_gap_eV": 1.97, "stable_charges": [1, 0, -1], "transition_levels": [{"charges": "+1/0", "above_valence_band_eV": null, "below_conduction_band_eV": null}, {"charges": "0/-1", "above_valence_band_eV": 0.95, "below_conduction_band_eV": 1.02, "kind": "hole localised at the defect"}], "formation_energy_with_fermi_level_at_valence_band_top_eV": {"+1": 0.67, "0": 1.32, "-1": 2.27}, "formation_energy_with_fermi_level_in_mid_gap_eV": 1.28, "growth_for_these_energies": {"favours_the_defect": "most", "chemical_potentials_from_elements_at_0_K_eV": {"F": -4.16, "Se": -0.45}, "in_equilibrium_with": ["the phases into which the crystal would decompose, in its place", "elemental Te", "solid BaSe from the Materials Project", "solid BaF₂ from the Materials Project", "solid BaTe₃ from the Materials Project"]}, "unpaired_electrons": {"+1": 0, "0": 1, "-1": 0}, "capture_of_a_carrier": {"charge_before": 0, "captures": "electron", "zero_phonon_line_eV": 1.02, "relaxation_energy_eV": 0.64, "mean_phonon_energy_meV": 17, "huang_rhys_factor": 37.8, "classical_barrier_to_nonradiative_capture_eV": 0.06, "emission_peak_if_radiative_eV": null, "emission_width_at_300_K_eV": null}}, "structure": {"cell": {"a": 4.527, "c": 16.624}, "sites": [["Ba", "4e", 0, 0, 0.3676], ["Te", "2a", 0, 0, 0], ["Se", "4e", 0, 0, 0.1709]], "relaxed_in": "r²SCAN+rVV10", "starting_structure": "a calculated one from the Alexandria database"}, "ground_state": {"method": "r²SCAN+rVV10", "program": "our DFT code", "energy_above_hull_meV_per_atom": 30, "magnetic_order": "none"}, "notes_on_the_results": {"notes": ["Aligned by the mean electrostatic potential, HSE06's valence-band top lies 0.29 eV below r²SCAN+rVV10's, and its conduction-band bottom 0.19 eV above r²SCAN+rVV10's, whose gap is 1.49 eV with the supercell's settings. These values leave out spin–orbit coupling, which narrows the ground state's gap by 0.09 eV. Unless it is said below, a deep level stays put while those edges move, so its depth changes by that edge's shift.", "The level (+1/0) isn't settled, since if the localised hole comes out too deep, it comes out too near the valence band. The crossing (+1/−1) doesn't depend on that, and lies 0.80 eV above the valence-band top. At the level (0/−1) the hole is localised on and around one Te (one with 8 Ba neighbours). Its energy is taken from the orbital that it empties, in the distorted cell with that orbital filled, since r²SCAN would spread it out, and moves with the valence-band top from r²SCAN to HSE06.", "At a charge of +1, it has 3 Ba at 2.63 to 2.75 Å and 1 Te at 3.01 Å, where Se had 1 Te at 2.84 Å and 5 Ba at 3.27 Å (of which 2 Ba are now 3.98 to 4.03 Å away), and lies 0.8 Å off the site. At a charge of −1, it has 3 Ba at 2.55 to 2.61 Å, where Se had 1 Te at 2.84 Å and 5 Ba at 3.27 Å (of which 2 Ba are now 4.41 Å away and 1 Te is now 3.39 Å away), and lies 1.3 Å off the site. At a charge of 0 the defect has the localised hole. 39% of its orbital is on one Te, with 37% on one Se and 6% on one Ba, up to 6.5 Å away. The Te's 8 bonds to Ba, of 3.49 to 4.31 Å, change by between −0.20 and +0.18 Å. The Te moves 0.27 Å relative to those neighbours.", "These energies put the crystal 30 meV per atom above its competing phases of other formulas, so it is taken as level with them, which narrows the chemical potentials' range or fixes them.", "At a charge of 0 the defect can capture an electron from the conduction-band bottom, which frees 1.02 eV. The atoms then move, by 5.2 amu^½ Å in mass-weighted distance, and give 0.64 eV to phonons, so the emission peaks at 0.38 eV. Of that relaxation, 0.17 eV is the correction for the cell's size, mostly for the ions' polarisation beyond it. The motion and its forces are only those within the cell. By the forces that set off that motion, the phonons' mean energy is 17 meV, and so the Huang–Rhys factor is 38. That makes the band 0.24 eV wide at half its height in the cold, and 0.44 eV at 300 K. The two states' parabolas cross 0.06 eV up, which is the classical barrier to capture without light. Any error in HSE06's gap passes into these energies. Stiff modes rule the phonons' mean energy, so the Huang–Rhys factor is a lower bound. By these energies so much of what the capture frees goes to phonons that it would hardly give light, so its peak and width are only for information. The electron is taken from its band's edge, though by this method it first traps itself in this crystal, by 0.31 eV, which would lower the zero-phonon line by as much. In our tests in GaN, this method's emission peaks were 0.15 to 0.9 eV too low.", "These numbers aren't settled, and are only for information. Counted from the valence-band top, the runs put the level (+1/0) at 0.65 eV.", "The charge 0 is stable by only 0.15 eV, which is within this method's error, so it may not be stable at all. Only the nearest neighbours are listed, so longer bonds may be left out."]}, "run_times": {"this_property": ["Our DFT code, r²SCAN single point, 2 runs (5 atoms): 6 s (75 k-points) and 6 s (243 k-points) on 4 vCPUs (AMD EPYC).", "Our DFT code, r²SCAN single point with band energies, 3 runs (5 atoms, 75 k-points): from 7 s (bands at 16 k-points) to 11 s (bands at 56 k-points) on 4 vCPUs (AMD EPYC), summing to 25 s.", "Our DFT code, HSE06 single point with band energies (5 atoms, 75 k-points, bands at 5 k-points): 60 s on 16 vCPUs (Intel Xeon).", "Our DFT code, r²SCAN single point with band energies (5 atoms, 147 k-points, bands at 4 k-points): 6 s on 4 vCPUs (Intel Xeon).", "Our DFT code, r²SCAN DFPT Γ-point phonons, permittivity and Born charges with their ground state (5 atoms, 100 k-points, 600-point k-mesh for the density and further k-points of its own for the field's response): 98 s on 4 vCPUs (Intel Xeon).", "pydefect, finite-size charge corrections, 31 runs: 2 to 4 s each on 4 vCPUs, summing to 92 s.", "Its runs, timed or not, include those on the perfect crystal, and any on an element, but not those behind its hull of competing phases."]}}